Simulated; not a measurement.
{"formula": "Sc3RuIn3Ge2", "space_group": "P-62m", "property": "orbital make-up of the electronic states", "method": {"name": "r²SCAN, with Löwdin's projections of the states", "program": "our DFT code", "known_error": "In our tests on 61 crystals, our DFT code and VASP agreed within 0.05 eV on a centre and 1 point on a share nine times in ten, but another choice of orbitals often changes a share by 10 to 60% of itself, and typically moves a centre by 0.1 eV, or by 0.3 for an early metal's d and 0.7 for a metal's p."}, "notes": ["Our DFT code projects the states on free atoms' orbitals, made orthogonal by Löwdin's method, and our own script averages over energy, so counts and shares are approximate.", "A shell's centre is the mean energy of the middle 80% of its filled states, over all its element's atoms, and its marks are the means around their 10% and 90% points. Its count includes its share of the bonds, so a formally empty shell has one too.", "Energies are from the Fermi level, and states are counted down to −12 eV, or −17 for Sc 3d, In 5s, In 5p, Ge 4s and Ge 4p. A shell may have gaps between its marks, so its centre is a mean and needn't be a level. Weight in a distant band can pull a mark far out, and the centre too.", "Densities of states are of both spins, and are converged to about 5%, except beside narrow peaks and in dips. Those at the Fermi level are averaged over about 0.1 eV, so beside a steep edge they take in its tail.", "The rest of the states lies in shells that aren't named, such as most elements' outer s, or in no orbital, as between the atoms. Most metals' empty p shells aren't projected on, so their neighbours' counts and shares take in part of that weight.", "The d shell of Sc is wide enough to take in part of the neighbours' states, so its weight in the filled states and at the Fermi level can be too high.", "These states are calculated without spin–orbit coupling, which would split In 5p."], "values": {"filled_shells": {"Sc 3d": {"electrons_per_atom": 1.8, "centre_eV": -1.97, "lower_mark_eV": -5.8, "upper_mark_eV": -0.4}, "Ru 4d": {"electrons_per_atom": 7.6, "centre_eV": -1.84, "lower_mark_eV": -3.5, "upper_mark_eV": -0.8}, "In 5s": {"electrons_per_atom": 1.0, "centre_eV": -6.39, "lower_mark_eV": -9.9, "upper_mark_eV": -2.3}, "In 5p": {"electrons_per_atom": 2.2, "centre_eV": -3.57, "lower_mark_eV": -8.7, "upper_mark_eV": -0.8}, "Ge 4s": {"electrons_per_atom": 1.3, "centre_eV": -9.04, "lower_mark_eV": -10.6, "upper_mark_eV": -4.3}, "Ge 4p": {"electrons_per_atom": 3.3, "centre_eV": -3.07, "lower_mark_eV": -6.4, "upper_mark_eV": -1.1}}, "states_at_the_fermi_level_per_eV_per_atom": 0.3, "mean_states_per_eV_per_atom_in_ranges_from_the_fermi_level": {"−1.5 to 0 eV": 0.57, "−0.3 to 0 eV": 0.29, "0 to 0.3 eV": 0.28, "0 to 1.5 eV": 0.61}, "shares_at_the_fermi_level_percent": {"Sc 3d": 64, "In 5p": 14, "Ru 4d": 9, "Ge 4p": 5, "In 5s": 2, "the rest": 6}, "states_at_the_fermi_level_per_eV_per_atom_of_its_element": {"Sc 3d": 0.58, "Ru 4d": 0.25, "In 5s": 0.016, "In 5p": 0.13, "Ge 4s": 0.005, "Ge 4p": 0.064}}, "structure": {"cell": {"a": 7.088, "c": 4.135}, "sites": [["Sc", "3f", 0.4023, 0, 0], ["Ru", "1a", 0, 0, 0], ["In", "3g", 0.751, 0, 0.5], ["Ge", "2d", "1/3", "2/3", 0.5]], "relaxed_in": "r²SCAN", "starting_structure": "a calculated one from the Alexandria database"}, "ground_state": {"method": "r²SCAN", "program": "our DFT code", "energy_above_hull_meV_per_atom": 66, "magnetic_order": "none"}, "notes_on_the_results": {"notes": ["Within 1.5 eV of the Fermi level the density of states, per eV and atom and averaged over about 0.1 eV, is highest (1.18) at +1.15 eV. Within 1.5 eV of the Fermi level it is lowest (0.26) at +0.20 eV."]}, "run_times": {"this_property": ["Our DFT code, r²SCAN single point with density of states (9 atoms, 324 k-points, 1,936-point k-mesh for the density of states): 42 s on 16 vCPUs (Intel Xeon)."]}}